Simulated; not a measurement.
{"formula": "NiSO4", "space_group": "Cmcm", "property": "relaxed structure and ground state", "method": {"name": "BEEF-vdW", "program": "VASP 6.6.1", "in_general": "The crystal is relaxed with density functional theory in VASP, a plane-wave PAW code, using BEEF-vdW, a nonlocal van der Waals functional that was trained on molecules, solids and surfaces, with spin. DFT starts from a learned potential's guess (PET-MAD or PET-OMat) where that lies near the starting structure, and from the starting structure too where the guess goes far. A few collinear magnetic orders are tried wherever a moment survives, and the relaxation keeps the starting symmetry unless such an order lowers it. All this is at 0 K, for perfectly ordered crystals, without zero-point energy, spin–orbit coupling or a Hubbard U. VASP gives the energies, forces and stresses, and our own optimiser moves the atoms and the cell, with the stress corrected for the finite cutoff."}, "caution": "Some of these results are doubtful; see the notes after them.", "values": {"volume_Å3_per_atom": 11.28, "density_g_per_cm3": 3.8, "formation_energy_eV_per_atom": -1.097, "band_gap_eV": 1.38, "least_direct_gap_eV": 1.55, "magnetic_order": "antiferromagnetic", "net_spin_moment_μB_per_formula_unit": 0.0, "largest_atomic_spin_moment_μB": 1.61}, "structure": {"cell": {"a": 5.233, "b": 7.983, "c": 6.479}, "sites": [["Ni", "4a", 0, 0, 0], ["S", "4c", 0, 0.3495, 0.25], ["O", "8f", 0, 0.2509, 0.0592], ["O", "8g", 0.2345, 0.4622, 0.25]], "relaxed_in": "BEEF-vdW", "starting_structure": "a measured one from the Crystallography Open Database", "before_relaxation": {"space_group": "Cmcm", "cell": {"a": 5.155, "b": 7.842, "c": 6.338}, "sites": [["Ni", "4a", 0, 0, 0], ["S", "4c", 0, 0.36, 0.25], ["O", "8f", 0, 0.25, 0.05], ["O", "8g", 0.25, 0.48, 0.25]]}}, "measured": ["Measured at an unlisted temperature: a = 5.155 Å, b = 7.842 Å and c = 6.338 Å (Dimaras, Acta Crystallographica 10, 313, 1957; COD 2310561). The relaxed volume is 5.6% larger. In the measured cell, the relaxed fractional coordinates put every atom within 0.17 Å of its measured place. One S atom's 4 nearest O in the measured crystal lie at a mean of 1.56 Å, and in the relaxed one the same atoms lie at a mean of 1.49 Å. Either the calculation or the measurement may be at fault, since published coordinates are often much less sure than the cell."], "notes_on_the_results": {"notes": ["Relaxed NiSO₄: space group Cmcm, 12 atoms in the primitive cell, 11.28 Å³ per atom, 3.80 g/cm³", "Neighbours: Ni has 6 O (2 at 2.04 and 4 at 2.16 Å) [NiO₆ octahedron, angles 80 to 100°]. S has 4 O (2 at 1.47 and 2 at 1.52 Å). O1 has 1 S at 1.47 Å and 1 Ni at 2.04 Å (S–O–Ni 133°). O2 has 1 S at 1.52 Å and 2 Ni at 2.16 Å. The shortest Ni–Ni distance is 3.24 Å.", "DFT ends in this structure both from the starting structure and from a learned potential's guess.", "Formation energy: −1.097 eV per atom, from ferromagnetic fcc Ni (space group Fm-3m), orthorhombic S₈ (space group Fddd) and O₂ molecules.", "Magnetism: antiferromagnetic, with no net moment. Spins are opposed in all of the Ni–Ni pairs at 3.24 Å. The spins form alternating (001) layers, 3.2 Å apart. The moments within atomic spheres, whose radii are about 0.4 of each atom's shortest bond and so grow with it, are Ni ±1.61 μB.", "This is the lowest state found from ten collinear starts. On the structure relaxed from parallel spins, rougher runs with fewer k-points give the states these energies in meV per Ni, by the share of Ni–Ni pairs that are opposed: none at 3.24 Å and all at 4.78 Å, −25; this order (all at 3.24 Å and none at 4.78 Å), −25; all at 3.24 Å and half at 4.78 Å, −24; none at 3.24 Å and half at 4.78 Å, −21; parallel, 0. With each relaxed and with the full k-points, this state lies 25 meV per Ni below parallel spins. The order that is lowest in the list has no final run to set against this one, so the pattern of the opposed spins is in doubt. The list leaves out further states, from −19.3 up.", "Band gap (BEEF-vdW): 1.38 eV, indirect, from the zone-boundary point k = (0, 1, 0) to the zone-boundary point k = (0.5, 0.5, 0.5). The least direct gap is 1.55 eV, at the zone-boundary point k = (0.5, 0.5, 0.5). Here k is in the reciprocal axes of the conventional cell."], "on_the_method": {"caveats": ["The order that is lowest in the list has no final run to set against this one, so the pattern of the opposed spins is in doubt."]}}, "run_times": {"this_calculation": ["VASP, BEEF-vdW single point, 10 runs (12 atoms): from 30 s (45 k-points, light settings) to 3.2 min (144 k-points, spin-polarised) on 16 vCPUs, summing to 13 min.", "VASP, BEEF-vdW single point, 7 runs (24 atoms, spin-polarised, light settings): from 56 s (24 k-points) to 2.6 min (32 k-points) on 32 vCPUs, summing to 12 min.", "The learned potential PET-OMat, finite-difference Hessian to precondition DFT's relaxation, 3 runs (12 atoms): 6 to 11 s each on 4 vCPUs (AMD EPYC), summing to 27 s.", "VASP, BEEF-vdW relaxation, 3 runs (12 atoms, spin-polarised): from 3.2 min (45 k-points, 3 steps) to 4.5 min (48 k-points, 6 steps) on 16 vCPUs, summing to 11 min.", "VASP, BEEF-vdW single point with band energies (12 atoms, 144 k-points, bands at 124 k-points, spin-polarised): 4.8 min on 16 vCPUs (Intel Xeon).", "Together these used 14 vCPU-hours."]}}